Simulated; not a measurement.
{"material": "amorphous SiO₂/largely crystalline HfO₂ with an oxide layer of 50% Be and 50% Ti", "family": "dipole layers between amorphous silica and largely crystalline hafnia", "design": {"dopant": "Ti", "codopant": "Be", "share": 50}, "added_cations_1e14_per_cm2": {"Be": 3.63, "Ti": 3.63}, "method": "Learned potentials made this structure. NEP89 quenched the two films, and PET-MAD relaxed them, and then, with every mass set to 25 u, melted the middle of the stack at 5000 K, held it at 3200 K for 4.5 ps, cooled it to 1400 K in 9 ps and then to 100 K, and relaxed it. r²SCAN at 500 eV (PAW, Γ point, dipole correction) then relaxed it for up to 12 steps, towards 0.12 eV/Å. Atoms tagged 0 stayed where the potentials put them, and those tagged 2 moved as one body. The undoped stacks' and crystalline oxides' values were calculated beforehand in the DFT code, with the same PAW files. A threshold shift is the vacuum step of a blank, which is the same stack with a layer of HfO₂, less this stack's.", "check_against_measurements": "This method missed its check: for six elements, differences between mean shifts were 0.32 V off, where 0.25 was allowed and predicting no change gives 0.44. That supports a large change's direction, and not its size. The other quantities are unchecked. No measured shift was compared for Be. Measured with Ti alone, in other stacks: about +0.25 V for 1 nm of its oxide (Maeng et al., Applied Physics Letters 96, 082905, 2010).", "limits": "There is no silicon channel, gate metal or fixed charge, and the layer was put at the interface by hand. The potentials have no explicit long-range electrostatics. PET-MAD's energies favour large dipoles more than r²SCAN's do, so it probably exaggerates differences between layers. The slab's free faces can set its gap. The melt's height is fixed by an assumed volume for each oxide, which the added thickness mostly repeats.", "note": "This is one small glass. Its step scatters from glass to glass by 0.6 to 1.2 V, depending on the layer, so only the mean of many is a prediction. A state's shares are as the DFT code divides it among the atoms, and another division would give other shares.", "zero_of_the_shifts": "The blank only adds HfO₂ to HfO₂, which should shift nothing, yet its vacuum step lies 0.26 ± 0.05 V from that of the stack with no layer, for an unknown cause. So the zero of these shifts is unsure by about that much, and those from the blank were mostly more negative than the measured ones.", "threshold_shift_of_all_cells_V": {"mean": 0.081, "standard_error": 0.068, "cells": 128, "mean_from_the_stack_with_no_layer": 0.345}, "r2SCAN": {"vacuum_step_hafnia_less_silica_eV": -0.992, "slab_gap_eV": 3.014, "highest_filled_state_shares": {"Si": 0.0, "O": 0.96, "Hf": 0.04, "Ti": 0.0, "Be": 0.0}, "lowest_empty_state_shares": {"Si": 0.01, "O": 0.24, "Hf": 0.03, "Ti": 0.72, "Be": 0.0}, "threshold_shift_V": -0.983, "largest_force_left_eV_per_angstrom": 0.062, "dopants": {"Be": {"effective_coordination_number": 3.1, "oxygen_bond_angstrom": 1.564, "share_of_its_oxygens_on_Si": 0.46, "share_of_its_oxygens_on_Hf": 0.62}, "Ti": {"effective_coordination_number": 4.16, "oxygen_bond_angstrom": 1.852, "share_of_its_oxygens_on_Si": 0.31, "share_of_its_oxygens_on_Hf": 0.69}}, "Si_O_Si_bridges": 41, "oxygens_on_one_Si": 15, "O_O_bonds": 0}, "structure_from_the_learned_potentials": {"cell_angstrom": [10.5, 10.5, 28.0], "elements": "Si Si O O O Si O Si Si O O Si O O Si O O O O O O Si O O Si Si Si Si O O O Si O O O O Si O Si O O O O O Si O O O Si O O Si O Si O O Si O O O Si O Si O O O O O Si O Si O O O O Hf O Hf O Hf O O Hf O Hf Hf O O Hf O O O Hf O Hf O Hf O O O Hf O Hf O Hf Hf O Hf O O O O O O O O O O O O Hf O O O O Hf Hf O O Hf O O O Hf Hf Hf O Hf O O Hf O O O O O O O Ti O O Be O O O Be Ti O Be O O Be Ti Ti", "tags": "01101100010001111011011010111101100111011111110010010011101000001100010021211111222212222112121221111122111221211121212122121212122221222111221111111111111111111111", "positions_angstrom": [[5.265, 9.789, 6.141], [7.512, 5.794, 9.176], [1.107, 5.544, 13.875], [4.364, 3.748, 6.546], [8.531, 5.209, 10.295], [10.489, 2.406, 12.336], [2.082, 4.79, 7.197], [4.171, 7.804, 8.155], [0.012, 1.104, 6.868], [6.128, 6.355, 12.464], [4.382, 6.175, 7.874], [0.307, 8.926, 5.877], [2.952, 1.602, 7.351], [7.26, 2.399, 10.28], [0.23, 7.732, 10.746], [8.77, 2.195, 15.875], [0.608, 3.414, 16.494], [5.263, 8.869, 7.519], [10.448, 3.657, 11.314], [6.776, 0.634, 12.224], [6.665, 4.502, 8.667], [6.379, 7.53, 11.431], [1.794, 2.938, 9.077], [0.81, 10.486, 5.98], [7.613, 5.109, 16.233], [8.231, 9.89, 6.114], [3.285, 8.497, 11.216], [3.439, 7.802, 14.137], [2.72, 4.247, 11.962], [4.667, 8.7, 14.767], [0.596, 0.721, 8.366], [9.876, 3.275, 15.404], [9.093, 4.71, 15.686], [3.448, 6.298, 5.505], [4.139, 8.991, 5.215], [10.105, 7.959, 12.263], [2.733, 0.909, 11.555], [7.343, 3.174, 12.788], [2.056, 1.378, 8.684], [7.546, 8.608, 11.955], [9.585, 8.172, 9.67], [6.31, 9.956, 16.743], [6.631, 6.947, 9.937], [4.796, 4.136, 13.272], [10.097, 4.799, 10.246], [3.944, 1.913, 11.918], [1.498, 8.148, 5.086], [10.365, 4.466, 8.673], [7.615, 1.922, 11.807], [6.758, 9.815, 5.455], [2.825, 8.132, 7.296], [6.106, 3.268, 9.553], [8.307, 6.558, 7.966], [2.994, 7.885, 5.689], [3.872, 8.023, 9.723], [2.738, 0.677, 9.932], [4.162, 3.514, 11.892], [8.932, 0.849, 6.505], [1.663, 8.409, 10.696], [9.318, 9.075, 5.187], [3.603, 5.219, 6.766], [0.397, 2.699, 6.758], [4.455, 2.186, 7.153], [5.073, 0.924, 6.316], [5.1, 3.908, 10.647], [0.428, 6.107, 10.738], [5.297, 2.321, 8.552], [10.45, 8.149, 7.295], [1.056, 3.74, 7.866], [7.335, 8.982, 14.678], [9.045, 8.014, 8.125], [8.076, 9.159, 7.547], [2.076, 5.574, 22.855], [2.423, 7.048, 18.899], [9.072, 5.574, 22.851], [6.121, 7.918, 16.35], [4.317, 1.705, 17.227], [2.373, 2.114, 16.331], [0.008, 5.978, 17.991], [7.378, 9.793, 18.598], [9.065, 2.764, 22.911], [2.071, 0.323, 22.861], [0.323, 1.615, 22.489], [0.327, 0.362, 20.905], [5.672, 3.251, 17.466], [9.079, 9.453, 21.391], [9.077, 0.325, 22.862], [0.322, 3.088, 21.102], [3.824, 6.863, 22.487], [9.74, 7.782, 14.718], [5.329, 4.25, 19.211], [5.574, 8.013, 22.914], [3.678, 5.542, 18.774], [5.57, 0.323, 22.847], [0.593, 7.592, 18.89], [7.332, 0.356, 20.904], [2.075, 4.201, 21.383], [7.083, 2.016, 17.939], [2.091, 4.306, 19.23], [1.896, 9.622, 19.283], [6.714, 4.832, 13.571], [3.786, 4.437, 16.988], [9.07, 4.199, 21.385], [7.31, 5.61, 20.905], [0.232, 4.066, 18.488], [3.621, 0.17, 18.718], [9.193, 1.516, 11.946], [5.567, 4.203, 21.387], [2.076, 2.766, 22.911], [9.324, 9.398, 19.329], [2.074, 8.016, 22.913], [8.967, 4.408, 19.38], [2.614, 3.41, 14.774], [8.721, 0.167, 17.254], [7.329, 8.334, 21.102], [2.041, 1.527, 18.369], [5.569, 5.571, 22.865], [0.391, 8.807, 17.301], [3.812, 0.354, 20.9], [9.851, 2.117, 18.462], [5.575, 9.445, 21.384], [5.567, 2.764, 22.911], [7.279, 7.952, 17.932], [3.825, 8.33, 21.094], [3.336, 7.46, 12.538], [3.819, 1.614, 22.481], [7.656, 0.427, 15.456], [3.821, 3.078, 21.086], [7.234, 5.114, 17.774], [7.323, 6.863, 22.489], [0.327, 8.334, 21.092], [0.329, 5.611, 20.9], [7.317, 3.084, 21.092], [0.295, 0.322, 18.414], [0.327, 6.867, 22.483], [2.076, 9.452, 21.385], [3.828, 5.607, 20.903], [0.559, 9.392, 15.451], [0.834, 0.676, 16.337], [10.364, 2.936, 13.895], [7.32, 1.617, 22.483], [9.079, 8.014, 22.914], [2.046, 8.448, 14.637], [5.264, 8.75, 11.5], [5.917, 1.134, 14.952], [3.664, 6.257, 14.778], [4.712, 6.721, 17.196], [3.135, 9.936, 12.041], [10.134, 6.43, 13.466], [8.656, 5.578, 13.184], [7.088, 6.381, 15.36], [6.374, 9.759, 11.933], [3.706, 9.655, 17.077], [3.08, 0.804, 14.99], [9.473, 10.313, 14.281], [4.057, 5.748, 16.197], [4.543, 0.056, 15.64], [6.507, 4.018, 15.642], [8.595, 1.82, 17.557], [5.467, 9.833, 19.298], [1.317, 1.488, 12.127], [7.676, 5.195, 19.265], [8.703, 8.847, 13.524], [2.769, 4.773, 13.739]]}, "structure_after_r2SCAN": {"cell_angstrom": [10.5, 10.5, 28.0], "elements": "Si Si O O O Si O Si Si O O Si O O Si O O O O O O Si O O Si Si Si Si O O O Si O O O O Si O Si O O O O O Si O O O Si O O Si O Si O O Si O O O Si O Si O O O O O Si O Si O O O O Hf O Hf O Hf O O Hf O Hf Hf O O Hf O O O Hf O Hf O Hf O O O Hf O Hf O Hf Hf O Hf O O O O O O O O O O O O Hf O O O O Hf Hf O O Hf O O O Hf Hf Hf O Hf O O Hf O O O O O O O Ti O O Be O O O Be Ti O Be O O Be Ti Ti", "tags": "01101100010001111011011010111101100111011111110010010011101000001100010021211111222212222112121221111122111221211121212122121212122221222111221111111111111111111111", "positions_angstrom": [[5.265, 9.789, 6.141], [7.507, 5.791, 9.163], [1.076, 5.417, 13.817], [4.364, 3.748, 6.546], [8.522, 5.208, 10.284], [10.492, 2.338, 12.255], [2.082, 4.79, 7.197], [4.171, 7.804, 8.155], [0.012, 1.104, 6.868], [6.091, 6.294, 12.423], [4.382, 6.175, 7.874], [0.307, 8.926, 5.877], [2.952, 1.602, 7.351], [7.322, 2.36, 10.194], [0.226, 7.724, 10.721], [8.782, 2.067, 15.792], [0.6, 3.284, 16.399], [5.263, 8.869, 7.519], [10.437, 3.624, 11.278], [6.796, 0.58, 12.122], [6.665, 4.502, 8.667], [6.34, 7.477, 11.404], [1.799, 2.936, 9.074], [0.81, 10.486, 5.98], [7.594, 4.981, 16.144], [8.231, 9.89, 6.114], [3.272, 8.458, 11.189], [3.423, 7.683, 14.054], [2.756, 4.182, 11.884], [4.663, 8.577, 14.633], [0.596, 0.721, 8.366], [9.863, 3.166, 15.315], [9.068, 4.591, 15.568], [3.448, 6.298, 5.505], [4.139, 8.991, 5.215], [10.118, 7.97, 12.23], [2.752, 0.86, 11.519], [7.394, 3.107, 12.704], [2.056, 1.378, 8.684], [7.535, 8.538, 11.883], [9.572, 8.167, 9.665], [6.29, 9.844, 16.647], [6.59, 6.924, 9.899], [4.809, 4.046, 13.252], [10.083, 4.787, 10.241], [3.974, 1.847, 11.879], [1.498, 8.148, 5.086], [10.365, 4.466, 8.673], [7.652, 1.858, 11.716], [6.758, 9.815, 5.455], [2.825, 8.132, 7.296], [6.147, 3.244, 9.532], [8.307, 6.558, 7.966], [2.994, 7.885, 5.689], [3.868, 8.012, 9.707], [2.765, 0.647, 9.897], [4.194, 3.443, 11.865], [8.932, 0.849, 6.505], [1.659, 8.388, 10.639], [9.318, 9.075, 5.187], [3.603, 5.219, 6.766], [0.397, 2.699, 6.758], [4.455, 2.186, 7.153], [5.073, 0.924, 6.316], [5.177, 3.86, 10.666], [0.403, 6.091, 10.772], [5.297, 2.321, 8.552], [10.45, 8.149, 7.295], [1.056, 3.74, 7.866], [7.307, 8.876, 14.606], [9.045, 8.014, 8.125], [8.076, 9.159, 7.547], [2.081, 5.3, 22.704], [2.391, 6.794, 18.766], [9.077, 5.299, 22.701], [6.085, 7.803, 16.246], [4.305, 1.51, 17.102], [2.361, 1.973, 16.227], [-0.024, 5.784, 17.868], [7.386, 9.645, 18.471], [9.07, 2.49, 22.76], [2.076, 0.049, 22.71], [0.328, 1.341, 22.338], [0.332, 0.087, 20.755], [5.677, 3.04, 17.307], [9.083, 9.178, 21.241], [9.082, 0.05, 22.712], [0.327, 2.814, 20.952], [3.829, 6.589, 22.337], [9.718, 7.684, 14.634], [5.331, 3.977, 19.065], [5.578, 7.739, 22.764], [3.682, 5.327, 18.64], [5.574, 0.049, 22.697], [0.577, 7.41, 18.719], [7.336, 0.082, 20.754], [2.08, 3.927, 21.233], [7.087, 1.769, 17.754], [2.12, 4.06, 19.077], [1.91, 9.377, 19.131], [6.722, 4.753, 13.492], [3.81, 4.249, 16.829], [9.074, 3.924, 21.235], [7.315, 5.336, 20.754], [0.235, 3.884, 18.394], [3.623, -0.067, 18.579], [9.224, 1.433, 11.828], [5.572, 3.929, 21.237], [2.081, 2.491, 22.761], [9.338, 9.154, 19.181], [2.079, 7.741, 22.762], [8.946, 4.163, 19.235], [2.576, 3.263, 14.653], [8.771, -0.016, 17.128], [7.333, 8.06, 20.952], [2.05, 1.3, 18.253], [5.574, 5.297, 22.715], [0.41, 8.635, 17.137], [3.817, 0.08, 20.749], [9.865, 1.918, 18.351], [5.579, 9.171, 21.233], [5.571, 2.489, 22.761], [7.296, 7.816, 17.768], [3.83, 8.056, 20.944], [3.316, 7.367, 12.453], [3.824, 1.34, 22.33], [7.634, 0.319, 15.386], [3.826, 2.804, 20.936], [7.213, 4.971, 17.678], [7.328, 6.589, 22.338], [0.332, 8.06, 20.942], [0.333, 5.337, 20.75], [7.321, 2.809, 20.942], [0.303, 0.124, 18.286], [0.332, 6.593, 22.332], [2.08, 9.177, 21.235], [3.833, 5.333, 20.753], [0.538, 9.278, 15.319], [0.826, 0.551, 16.209], [10.353, 2.832, 13.813], [7.324, 1.343, 22.333], [9.084, 7.739, 22.764], [2.024, 8.325, 14.524], [5.245, 8.71, 11.488], [5.902, 1.022, 14.843], [3.627, 6.144, 14.699], [4.717, 6.544, 17.096], [3.111, 9.884, 12.019], [10.151, 6.361, 13.357], [8.654, 5.553, 13.073], [7.046, 6.242, 15.266], [6.387, 9.705, 11.855], [3.725, 9.444, 16.927], [3.064, 0.674, 14.879], [9.433, 10.234, 14.175], [4.071, 5.592, 16.084], [4.534, -0.064, 15.517], [6.527, 3.864, 15.534], [8.63, 1.633, 17.427], [5.469, 9.578, 19.155], [1.333, 1.446, 12.057], [7.669, 4.968, 19.153], [8.672, 8.758, 13.452], [2.732, 4.662, 13.67]]}, "run_times": ["melt and quench of 2 cells with the learned potential PET-MAD, 64 runs (164 atoms): 2,217 to 6,527 s each on 4 vCPUs (AMD EPYC, Intel Xeon).", "r²SCAN relaxation, 128 runs (164 atoms): 104 to 839 s each on 16 vCPUs (AMD EPYC, Intel Xeon).", "HSE06 single point, 4 runs (164 atoms): 380 to 562 s each on 16 vCPUs (AMD EPYC)."]}